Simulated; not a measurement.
{"material": "amorphous Si₇₂B₂₈ oxynitride with 51% N", "nominal_atomic_percent": {"B": 11.28, "N": 30.45, "O": 29.26, "Si": 29.01}, "how_its_cells_were_made": "The learned potential PET-MAD-S 1.6 cooled 6 melts of about 101 atoms (starting temperature 3800 to 4400 K) at 110 to 120 K/ps, with its pressure corrected to DFT's, to 45% of their starting temperature, and then to 300 K in a few ps. VASP, in r²SCAN+rVV10 without spin, then relaxed each glass's atoms and volume at 0 K. Springs kept the hot anions from pairing. So fast a quench leaves more disorder than a real glass has, and the composition may really crystallise or unmix.", "caution": "Some of these results are doubtful; see the notes after them.", "cell": "Number 4 of 6. One cell's values scatter about the glass's.", "atoms_in_the_cell": {"B": 12, "N": 32, "O": 30, "Si": 30}, "structure": {"method": "A learned potential's quench, last relaxed in r²SCAN+rVV10 by our DFT code.", "cubic_cell_side_angstrom": 10.856, "positions_angstrom": {"B": [[4.01, 2.18, 10.57], [1.12, 1.43, 7.31], [0.39, 10.42, 5.76], [5.15, 0.19, 3.3], [6.9, 8.46, 1.56], [6.73, 4.33, 3.67], [10.3, 9.88, 2.78], [4.77, 8.72, 0.04], [2.95, 3.04, 4.19], [8.79, 10.61, 5.58], [10.81, 8.3, 4.45], [9.49, 6.08, 7.63]], "N": [[8.99, 4.84, 8.23], [9.82, 8.77, 3.46], [9.24, 5.85, 6.15], [3.88, 5.86, 9.6], [3.05, 3.2, 10.22], [6.4, 5.55, 4.51], [1.35, 0.16, 6.59], [5.31, 3.54, 8.67], [8.91, 2.9, 5.93], [8.21, 8.85, 1.07], [10.13, 2.4, 3.31], [9.75, 5.53, 10.63], [1.49, 1.43, 8.74], [7.93, 9.02, 9.09], [10.17, 7.12, 8.24], [6.81, 0.36, 10.35], [6.09, 2.04, 6.17], [2.95, 4.15, 7.54], [9.59, 0.13, 10.45], [10.85, 10.8, 2.11], [5.0, 10.64, 4.6], [5.37, 2.53, 0.2], [0.62, 2.14, 0.56], [0.69, 2.62, 6.53], [5.54, 8.73, 1.24], [7.85, 1.58, 1.42], [7.17, 7.51, 2.65], [5.23, 0.55, 2.09], [2.01, 2.76, 3.22], [3.45, 8.12, 0.43], [8.07, 2.81, 9.83], [7.33, 3.02, 3.79]], "O": [[3.53, 8.81, 3.3], [6.91, 4.49, 6.75], [6.3, 9.99, 7.6], [10.85, 4.39, 4.62], [7.86, 0.54, 4.95], [6.43, 4.73, 2.37], [8.53, 9.45, 6.26], [0.32, 7.01, 4.57], [3.94, 0.62, 6.95], [0.95, 5.46, 6.71], [10.07, 0.24, 5.51], [0.75, 3.92, 9.0], [8.83, 4.02, 1.69], [0.53, 4.48, 1.79], [10.27, 8.33, 10.56], [2.77, 9.83, 8.56], [9.72, 6.49, 2.25], [4.53, 6.11, 6.4], [0.64, 9.2, 5.2], [1.3, 6.71, 10.23], [5.13, 9.13, 9.68], [3.76, 2.05, 4.73], [3.16, 4.32, 4.76], [3.67, 0.85, 10.34], [5.43, 7.96, 4.89], [7.03, 4.95, 10.26], [6.93, 7.41, 6.88], [4.57, 6.55, 2.52], [3.29, 9.08, 6.01], [1.41, 10.43, 10.72]], "Si": [[8.59, 4.53, 9.83], [4.16, 8.03, 2.01], [6.4, 3.44, 10.02], [4.28, 9.06, 4.74], [7.54, 2.11, 5.23], [6.21, 1.2, 0.95], [5.68, 3.47, 7.02], [2.86, 6.86, 10.32], [3.77, 4.3, 9.08], [1.4, 2.74, 9.94], [7.52, 8.86, 7.39], [2.84, 10.27, 7.01], [6.1, 6.23, 2.95], [8.98, 9.31, 10.44], [0.67, 2.89, 2.24], [8.83, 7.82, 2.36], [10.77, 5.75, 5.47], [9.96, 5.14, 1.41], [10.44, 2.86, 5.05], [5.95, 6.67, 5.77], [10.56, 6.89, 9.85], [1.25, 4.03, 7.42], [6.46, 9.98, 9.26], [0.18, 0.43, 0.53], [8.31, 1.27, 10.6], [3.86, 4.64, 6.19], [8.53, 2.67, 2.55], [8.52, 4.39, 6.68], [2.37, 0.17, 9.59], [4.71, 1.14, 5.64]]}}, "density": {"method": "The volume that VASP's r²SCAN+rVV10 gave after the learned potential's quench.", "known_error": "It was 4% from the measured density (root mean square) in 45 oxide glasses and dense films.", "g_per_cm3": 2.47}, "thermal_conductivity": {"method": "Calculated by the harmonic theory of Allen and Feldman, in r²SCAN+rVV10 without spin, by our plane-wave PAW DFT code. That relaxed the cell's atoms again at its volume, to 0.003 eV/Å, and found its force constants by perturbation theory, at 500 eV and Γ. They were interpolated to 4×4×4 wavevectors. The long-ranged forces of the Born charges are left out in this cell, where the filled and empty levels at that k-point, which may be a defect's, lie within 0.5 eV, and the levels there are smeared by 0.05 eV. A mode's diffusivity sums its couplings to the others by the heat flux, and we gave that sum's delta function a Gaussian's standard deviation of 1.7 meV, which is four spacings of the lower half of the modes. The modes have Bose–Einstein statistics, and the structure is frozen at every temperature. Anharmonicity, the long free paths of sound waves, any electrons' heat and a film's interfaces are left out.", "known_error": "It usually reads low, and it failed its check on films. For about 55 bulk oxide glasses at room temperature, it gave a median 0.8 of the measured value, and 0.65 to 1.1 for eight in ten. About a quarter of those were measured as diffusivities, which we multiplied by our own heat capacities. For 19 oxide and nitride films the median was 0.8 too, but that range was 0.5 to 1.6, and it predicted the changes between one laboratory's films no better than assuming none. In–Zn and In–Ga–Zn oxides read 0.45 to 0.75, and no oxide of Hf or Zr could be checked. Other temperatures are nearly unchecked, and the cold values can be much lower still, as Si₃N₄'s was at 100 K.", "at_300_k_w_per_m_k": 0.859, "along_x_y_and_z_at_300_k_w_per_m_k": [0.888, 0.835, 0.853], "by_temperature_w_per_m_k": {"100 K": 0.377, "150 K": 0.557, "200 K": 0.689, "250 K": 0.787, "300 K": 0.859, "400 K": 0.955, "500 K": 1.01, "600 K": 1.05}}, "notes_on_the_results": {"caution": ["In this cell, as last relaxed in r²SCAN+rVV10 by our DFT code, boron has only two neighbours within 2 Å at 2 of 12 sites. The learned potential's fast quench often leaves such atoms, which a real glass needn't have. In r²SCAN+rVV10, cells with them typically have a harmonic mode at 1,800 to 2,100 cm⁻¹, which cells without them lack."]}, "run_times": ["r²SCAN+rVV10 relaxation, perturbation theory and Allen–Feldman sums in our DFT code (104 atoms): 441 s on 16 vCPUs (AMD EPYC)."]}